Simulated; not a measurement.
{"formula": "Sr4Mg3In", "space_group": "P4/mmm", "property": "Bader charges", "method": {"name": "r²SCAN, with Bader's analysis of the density", "program": "our DFT code", "known_error": "In our tests on over 100 crystals, our DFT code's and VASP's mean charges of an element differed by 0.01 e in the median, and by about 0.3 e at most, in perchlorates, where our DFT code's match a calculation with all the electrons."}, "notes": ["Sites are numbered by element in the order of the structure's list, and are given only where an element's atoms differ by 0.05 e or more.", "A Bader charge is not an oxidation state: in a salt it's usually smaller, and in an alloy it also counts how the atoms share the space.", "Our own script averages the atoms' charges, and gives any maximum of the density on a bond between two like atoms of a non-metal or metalloid to those atoms.", "Electrons between the atoms, as in an electride, count as an atom's unless the density has a maximum there."], "structure": {"cell": {"a": 4.132, "c": 16.859}, "sites": [["Sr", "2g", 0, 0, 0.128], ["Sr", "2g", 0, 0, 0.3837], ["Mg", "1c", 0.5, 0.5, 0], ["Mg", "2h", 0.5, 0.5, 0.2547], ["In", "1d", 0.5, 0.5, 0.5]], "relaxed_in": "r²SCAN", "starting_structure": "a calculated one from the Alexandria database"}, "values": {"mean_charges_e": {"Sr": 1.18, "Mg": -1.05, "In": -1.55}, "charges_of_unlike_sites_e": {"Sr1": 1.14, "Sr2": 1.22, "Mg1": -1.13, "Mg2": -1.02}, "mean_basin_volumes_Å3": {"Sr": 24.6, "Mg": 46.7, "In": 49.1}}, "ground_state": {"method": "r²SCAN", "program": "our DFT code", "energy_above_hull_meV_per_atom": 57, "magnetic_order": "none"}, "run_times": {"this_property": ["Our DFT code, r²SCAN single point with Bader charges (8 atoms, 288 k-points): 18 s on 4 vCPUs (AMD EPYC)."]}}